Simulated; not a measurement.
{"formula": "Ba2CaReO6", "space_group": "P-1", "property": "a calculation that gave no result", "of": {"calculation": "magnetocrystalline anisotropy", "settings": {"functional": "r2SCAN", "self-consistent": false}}, "method": {"name": "magnetocrystalline anisotropy, for the crystal as relaxed in r²SCAN", "program": "dft"}, "notes": ["The remaining notes are on the crystal's structure and ground state.", "The crystal's structure is within 0.1 Å of space group R-3.", "The ground state's two gaps alone don't show whether spin–orbit coupling has inverted the bands.", "The magnetic orders were compared without spin–orbit coupling, which is strong on Re, and can change which is lowest.", "r²SCAN can choose the wrong magnetic order, or give one to a crystal that really has none."], "caution": "The crystal's structure or ground state is in some doubt; see the notes after the results.", "structure": {"cell": {"a": 5.902, "b": 5.903, "c": 5.905, "alpha": 60.42, "beta": 60.38, "gamma": 60.36}, "sites": [["Ba", "2i", 0.2501, 0.2501, 0.2503], ["Ca", "1a", 0, 0, 0], ["Re", "1h", 0.5, 0.5, 0.5], ["O", "2i", 0.2517, 0.2912, 0.7331], ["O", "2i", 0.2704, 0.7508, 0.7061], ["O", "2i", 0.2903, 0.7276, 0.2528]], "relaxed_in": "r²SCAN", "starting_structure": "a measured one from the Crystallography Open Database"}, "ground_state": {"method": "r²SCAN", "program": "dft", "energy_above_hull_meV_per_atom": 0, "magnetic_order": "antiferromagnetic", "kind_of_order_is_decided_in_this_method": false}, "notes_on_the_results": {"notes": ["The anisotropy is not settled, since second variation couldn't be solved, and self-consistent runs alone aren't made for an order of so low a symmetry. The finest k-mesh has 60 points, with a smearing of 0.05 eV.", "The remaining notes are on the crystal's structure and ground state.", "The crystal's relaxation began in space group I4/m with 10 atoms in the primitive cell, and didn't keep that symmetry.", "Without a U, the gap in r²SCAN of a compound with moments on an open d shell can be several times too narrow."]}, "run_times": {"this_calculation": ["r²SCAN single point with force-theorem magnetic anisotropy, stopped by an error (20 atoms, 60 k-points, spin-polarised): 65 s on 16 vCPUs (AMD EPYC).", "r²SCAN single point (20 atoms, 60 k-points, spin-polarised): 33 s on 16 vCPUs (AMD EPYC).", "pymatgen, Ewald sums of magnetic dipoles: 2 s on 4 vCPUs (AMD EPYC).", "Together these used 26 vCPU-minutes."]}}